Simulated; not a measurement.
{"formula": "Mn3Al2Si3O12", "space_group": "Ia-3d", "property": "the elastic constants, and the bulk, shear and Young's moduli, in a hybrid", "method": {"name": "small strains in a hybrid, starting from the crystal as relaxed in r²SCAN0", "program": "dft", "run_in": "r²SCAN0", "as_run": ["The DFT code strained the relaxed crystal in r²SCAN0. Its stresses aren't corrected for its coarse k-mesh, since we make no such correction for a magnetic insulator."], "in_general": "The crystal is strained slightly along each independent direction, in the hybrid that relaxed it and its own magnetic order. Each cell's atoms are relaxed on a coarse k-mesh, and r²SCAN's change of stress on a fine one corrects for that, except in a magnetic or correlated insulator, or where a strain nearly closes r²SCAN's gap. The moduli are Hill's means at 0 K. The DFT code relaxes the crystal and each strained cell's atoms, and gives the stresses. Our own scripts combine them and fit the constants."}, "notes": ["The DFT code strained the relaxed crystal in r²SCAN0. Its stresses aren't corrected for its coarse k-mesh, since we make no such correction for a magnetic insulator."], "structure": {"cell": {"a": 11.548}, "sites": [["Mn", "24c", 0.125, 0, 0.25], ["Al", "16a", 0, 0, 0], ["Si", "24d", 0.375, 0, 0.25], ["O", "96h", 0.0352, 0.0477, 0.6523]], "relaxed_in": "r²SCAN0", "starting_structure": "a measured one from the Crystallography Open Database"}, "values": {"bulk_modulus_in_GPa": 189, "shear_modulus_in_GPa": 102, "Young's_modulus_in_GPa": 259}, "notes_on_the_results": {"notes": ["Elastic constants in GPa (atoms relaxed under strains of about 1%, averaged over magnetic domains): C₁₁ = 329, C₁₂ = 120, C₄₄ = 100.", "A polycrystal, by Hill's mean: bulk modulus 189 GPa, shear modulus 102 GPa, Young's modulus 259 GPa, Poisson's ratio 0.27."]}, "run_times": {"this_calculation": ["r²SCAN0 relaxation in a fixed cell for the elastic constants, 5 runs (80 atoms, 4 k-points, spin-polarised): from 11 min (3 steps) to 57 min (7 steps) on 32 vCPUs (AMD EPYC), summing to 2.6 h."]}}